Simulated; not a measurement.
{"formula": "BaCu2F8", "space_group": "C2", "property": "effective masses", "method": {"name": "r²SCAN without spin–orbit coupling or phonons, as the bare bands' conductivity masses, averaged over each edge's carriers at 300 K", "program": "The DFT code and BoltzTraP2 26.3.1"}, "notes": ["A carrier's mass is the harmonic mean over directions.", "The distance to the next band is the least at one k-point, among the states within 0.1 eV of the edge.", "Coordinates of k are in the reciprocal axes of the conventional cell.", "The remaining notes are on the crystal's structure and ground state.", "In our tests on oxides and fluorides of Cu or Ag that is beyond divalent, the gap in r²SCAN was typically 45 to 65% narrower than HSE06's, which may itself be too wide."], "caution": "Some of these results are doubtful; see the notes after them.", "values": {"electron_mass_mₑ": 7.8, "electron_masses_by_direction_mₑ": {"at 32° from a": 6.8, "along b": 8.2, "at 32° from the normal to the ab plane": 8.5}, "electron_density_of_states_mass_mₑ": 13, "effective_density_of_conduction_states_at_300_K_per_cm3": 1.1e+21, "conduction_bottom_at": "near k = (0.21, 0, −0.45)", "distance_to_the_next_conduction_band_eV": 0.02, "hole_mass_mₑ": 8.4, "hole_masses_by_direction_mₑ": {"at 2° from c": 6.2, "along b": 7.6, "at 2° from the normal to the bc plane": 16}, "hole_density_of_states_mass_mₑ": 12, "effective_density_of_valence_states_at_300_K_per_cm3": 9.8e+20, "valence_top_at": "zone-boundary point k = (1, 0, 0)", "distance_to_the_next_valence_band_eV": 0.26}, "structure": {"cell": {"a": 12.422, "b": 5.166, "c": 5.544, "beta": 112.14}, "sites": [["Ba", "2a", 0, 0, 0], ["Cu", "4c", 0.2479, 0.0694, 0.7447], ["F", "4c", 0.1072, 0.1801, 0.6924], ["F", "4c", 0.1096, 0.4564, 0.1944], ["F", "4c", 0.1922, 0.9054, 0.4419], ["F", "4c", 0.1947, 0.7482, 0.9613]], "relaxed_in": "r²SCAN", "starting_structure": "a calculated one from the Alexandria database"}, "ground_state": {"method": "r²SCAN", "program": "dft", "energy_above_hull_meV_per_atom": 64, "magnetic_order": "none"}, "notes_on_the_results": {"notes": ["The gap of these bands, 1.26 eV, is well under HSE06's with spin–orbit coupling, 3.41, but HSE06 can overstate the gaps of such compounds, so either may be the nearer."], "on_the_method": {"known_error": "We have no test on bands as narrow as its electrons' and holes', whose masses depend strongly on the functional, and whose real carriers often hop as small polarons."}}, "run_times": {"this_property": ["r²SCAN single point with band energies, 2 runs (11 atoms, 60 k-points): 8 s (bands at 2 k-points) and 23 s (bands at 94 k-points) on 4 vCPUs (AMD EPYC).", "r²SCAN single point with band energies, 4 runs (11 atoms, 60 k-points): from 10 s (bands at 116 k-points) to 20 s (bands at 290 k-points) on 16 vCPUs, summing to 65 s.", "BoltzTraP2, band interpolation and Boltzmann transport (11 atoms, 4 bands, 460 irreducible k-points): 6 s on 4 vCPUs (Intel Xeon).", "Together these used 20 vCPU-minutes."]}}